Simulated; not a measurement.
{"formula": "Ba2NiPd", "space_group": "R3m", "property": "plasma frequency and Fermi velocity", "method": {"name": "r²SCAN+rVV10", "program": "The DFT code and BoltzTraP2 26.3.1", "known_error": "In our tests on 28 metals, its plasma frequencies missed the measured ones by 13% in the median and were mostly too high, most of all in the magnets Fe and FeSn, at 1.7 and 2.6 times the measured."}, "notes": ["BoltzTraP2 interpolated the bands from 1145 irreducible k-points. The sums over the Fermi surface are at 300 K, without spin–orbit coupling. The plasma frequency is Drude's, unscreened. All electrons are taken to have one mean free path λ, which isn't calculated. Correlations that make electrons heavier are left out.", "These are the figures of the magnetic order that is given, and can change much with that order."], "caution": "The crystal's structure or ground state is in some doubt; see the notes after the results.", "values": {"plasma_frequency_eV": 2.17, "rms_fermi_velocity_1e5_m_per_s": 3.23, "resistivity_times_mean_free_path_1e-16_ohm_m2": 41.6, "lowest_plasma_frequency_eV": 1.98, "highest_plasma_frequency_eV": 2.49, "resistivity_times_mean_free_path_along_best_axis_1e-16_ohm_m2": 37.8, "resistivity_times_mean_free_path_along_worst_axis_1e-16_ohm_m2": 43.7, "spin_polarisation_of_current_percent": -6}, "structure": {"cell": {"a": 4.368, "c": 25.119}, "sites": [["Ba", "3a", 0, 0, 0], ["Ba", "3a", 0, 0, 0.1633], ["Ni", "3a", 0, 0, 0.4148], ["Pd", "3a", 0, 0, 0.7485]], "relaxed_in": "r²SCAN+rVV10", "starting_structure": "a calculated one from the Alexandria database"}, "ground_state": {"method": "r²SCAN+rVV10", "program": "dft", "energy_above_hull_meV_per_atom": 86, "magnetic_order": "ferromagnetic", "kind_of_order_is_decided_in_this_method": false}, "notes_on_the_results": {"notes": ["The plasma frequency is 1.98 eV in the ab plane and 2.49 along c, with a root mean square of 2.17.", "The resistivity times λ is 43.7 × 10⁻¹⁶ Ω m² in the ab plane and 37.8 along c, with a harmonic mean of 41.6.", "The mean plasma frequency is 1.49 eV for the majority spin and 1.58 eV for the minority spin, which add in squares. In these sums the two spins have 0.15 and 0.45 states per eV and atom, with root-mean-square velocities of 4.49 and 2.70 × 10⁵ m/s. With one relaxation time, the current's spin polarisation is 6%, in favour of the minority spin.", "The remaining notes are on the crystal's structure and ground state.", "The crystal's relaxation began in space group Cm with 4 atoms in the primitive cell, and ended within 0.03 Å of the higher symmetry of space group R3m.", "The magnetic order is undecided, since the lowest states are too close to rank with confidence. DFT often gives a metal weak moments that the real one lacks, so this one's may not be real."]}, "run_times": {"this_property": ["r²SCAN+rVV10 single point with band energies, 5 runs (4 atoms, 1,600 k-points, spin-polarised): from 69 s (bands at 320 k-points) to 2.2 min (bands at 1,145 k-points) on 16 vCPUs (Intel Xeon), summing to 7.9 min.", "BoltzTraP2, band interpolation and Boltzmann transport, 3 runs (4 atoms, 6 bands): from 4 s (164 irreducible k-points) to 10 s (1,145 irreducible k-points) on 4 vCPUs (AMD EPYC), summing to 18 s.", "Together these used 2.1 vCPU-hours."]}}